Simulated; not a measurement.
{"formula": "Y3NiSi3", "space_group": "C2/m", "property": "magnetic moments under pressure", "method": {"name": "r²SCAN, from cells of slightly less and more volume with the shape and atoms relaxed, at 0 K", "program": "dft", "known_error": "In our tests of r²SCAN on three strongly magnetic metals, the net moment's fall with pressure was within 12% of the measured one in two of them, but three times too small in YFe₂, and in 29 crystals whose d ln m/d ln V was 1 or more, another meta-GGA found no magnetic order in half, and typically differed by a factor of two in the rest."}, "caution": "The crystal's structure or ground state is in some doubt; see the notes after the results.", "structure": {"cell": {"a": 10.375, "b": 4.192, "c": 13.579, "beta": 110.75}, "sites": [["Y", "4i", 0.0309, 0, 0.3813], ["Y", "4i", 0.1017, 0, 0.9215], ["Y", "4i", 0.2485, 0, 0.228], ["Ni", "4i", 0.2521, 0, 0.5988], ["Si", "4i", 0.3575, 0, 0.4576], ["Si", "4i", 0.3868, 0, 0.9233], ["Si", "4i", 0.4505, 0, 0.763]], "relaxed_in": "r²SCAN", "starting_structure": "a calculated one from the Open Quantum Materials Database"}, "values": {"log_moment_slope_with_log_volume": null, "hydrostatic_bulk_modulus_GPa": 98.7}, "ground_state": {"method": "r²SCAN", "program": "dft", "energy_above_hull_meV_per_atom": 31, "magnetic_order": "ferromagnetic", "kind_of_order_is_decided_in_this_method": false}, "notes_on_the_results": {"notes": ["With 2% less and more volume (steps of 0.02 in ln V), and the shape and atoms relaxed, in the same magnetic order, the pressure changes by +2.07 and −1.88 GPa, which is a bulk modulus of 98.7 GPa. Each 1% of volume changes a by 0.38%, b by 0.28% and c by 0.34%, and the angles too.", "The moments are too weak for a slope, at 0.041 μB per atom. From the squeezed cell to the stretched one, the integral of the spin density's size is 0.042, 0.041 and 0.038 μB per atom.", "The remaining notes are on the crystal's structure and ground state.", "The crystal lies 31 meV per atom above another structure of this formula, one from our own calculations in space group C2/m too but with its atoms arranged differently.", "The magnetic order is undecided, since a rougher run with opposed spins, which are slight within the atomic spheres, ended near or below parallel spins and wasn't followed up. DFT often gives a metal weak moments that the real one lacks, so this one's may not be real."]}, "run_times": {"this_property": ["r²SCAN relaxation in a fixed cell, 7 runs (14 atoms, 400 k-points, spin-polarised): from 58 s (2 steps) to 2.7 min (5 steps) on 16 vCPUs (AMD EPYC), summing to 15 min."]}}